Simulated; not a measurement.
{"formula": "KNi(SeO4)2", "space_group": "P-1", "property": "refractive index and optical absorption", "method": {"name": "r²SCAN+U by independent particles, moved to HSE06's gap, without excitons, local fields, phonons or spin–orbit coupling", "program": "dft", "known_error": "We have no test on magnets, and in our tests on 54 other crystals with direct gaps over 1.2 eV, it missed the refractive index measured below the gap by 3% on average."}, "notes": ["The onsets share the error of HSE06's gap. In our tests on 44 magnetic insulators of 3d metals, HSE06 missed the measured gap, mostly an edge of absorption, by 0.7 eV on average, and was usually too wide.", "The remaining notes are on the crystal's structure and ground state.", "In our tests on oxides, the gap in r²SCAN with a U missed measured ones by 0.5 eV on average, and was about as often too wide as too narrow.", "r²SCAN+U can choose the wrong magnetic order, or give one to a crystal that really has none."], "caution": "Some of these results are doubtful; see the notes after them.", "values": {"refractive_index_at_long_wavelengths": 1.94, "electronic_permittivity": 3.76, "refractive_index_at_589_nm": 2.15, "refractive_index_at_589_nm_by_polarisation": {"at 36° from c": 1.89, "at 26° from b": 2.16, "at 52° from a": 2.39}, "birefringence_at_long_wavelengths": 0.284, "birefringence_at_589_nm": 0.497, "abbe_number": null, "onset_of_direct_absorption_at_1_per_μm_eV": 2.31, "onset_above_band_gap_eV": 0.05, "onset_of_direct_absorption_at_10_per_μm_eV": 2.71, "direct_absorption_at_589_nm_per_μm": 0, "efficiency_of_an_ideal_solar_cell_0.5_μm_thick_by_direct_absorption_percent": 15.7}, "structure": {"cell": {"a": 4.768, "b": 4.934, "c": 7.917, "alpha": 83.06, "beta": 85.69, "gamma": 67.72}, "sites": [["K", "1a", 0, 0, 0], ["Ni", "1b", 0, 0, 0.5], ["Se", "2i", 0.3811, 0.374, 0.3052], ["O", "2i", 0.237, 0.7842, 0.6878], ["O", "2i", 0.2328, 0.2386, 0.4754], ["O", "2i", 0.2855, 0.7269, 0.3225], ["O", "2i", 0.3014, 0.3227, 0.1198]], "relaxed_in": "r²SCAN+U (U = 2.4 eV on Ni)", "starting_structure": "a calculated one from the Open Quantum Materials Database"}, "ground_state": {"method": "r²SCAN+U", "program": "dft", "energy_above_hull_meV_per_atom": 62, "magnetic_order": "antiferromagnetic"}, "notes_on_the_results": {"notes": ["Every transition is moved up by 1.46 eV, which makes the least direct gap 2.31 eV, as in HSE06. The band gap in HSE06 is 2.26 eV, and without phonons nothing is absorbed between the two.", "The transition across r²SCAN+U's least direct gap is forbidden or nearly so: its Kane energy 2|p|²/m is under 0.01 eV. No transition at that point up to 3.0 eV higher has a mean Kane energy of 1 eV.", "Some polarisation reaches 1 per μm at 2.31 eV, and at 2.50 eV all of them do, a spread of 0.19 eV. The first polarisation lies at 53° from b and the last at 18° from c, 89° apart.", "Up to 9 eV, the mean ε₂, smoothed by 0.1 eV, has peaks of 2.8 at 3.2 eV, 1.7 at 4.5 eV, 1.5 at 5.5 eV and 2.2 at 7.9 eV.", "The mean index rises by 0.1046 from 656 to 486 nm, for an Abbe number of 11.1, which doesn't count, since the crystal absorbs at or near those wavelengths.", "Sunlight (AM1.5G) offers 9.5 mA/cm² above the band gap of 2.26 eV, of which a film 500 nm thick on a mirror, with no reflection at its front, absorbs 8.7. With only the radiative loss of a perfect absorber with that gap, a film's efficiency would be 15.7%. That is as uncertain as the absorption near the edge.", "The shift exceeds the gap that it corrects, so the strength of the absorption near the edge is uncertain. Where that absorption is strong, the index is uncertain too, even at long wavelengths. In a magnet one shift for all transitions is crude, and those within an ion's own shell, which colour many such crystals, are missing."]}, "run_times": {"this_property": ["HSE06 single point with band energies (24 atoms, 24 k-points, bands at 5 k-points, spin-polarised): 85 s on 16 vCPUs (Intel Xeon).", "r²SCAN+U single point with independent-particle optics (24 atoms, 112 k-points, 190 bands, k·p interpolation between the k-points, spin-polarised): 95 s on 16 vCPUs (Intel Xeon).", "r²SCAN+U single point with independent-particle optics (24 atoms, 112 k-points, 1 k-point for the optics, 42 empty bands, spin-polarised): 62 s on 16 vCPUs (AMD EPYC).", "Together these used 65 vCPU-minutes."]}}